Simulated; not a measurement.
{"formula": "Ac3V2N6", "space_group": "I4/mmm", "property": "Bader charges", "method": {"name": "r²SCAN, with Bader's analysis of the density", "program": "our DFT code", "known_error": "In our tests on over 100 crystals, our DFT code's and VASP's mean charges of an element differed by 0.01 e in the median, and by about 0.3 e at most, in perchlorates, where our DFT code's match a calculation with all the electrons."}, "notes": ["A Bader charge is not an oxidation state: in a salt it's usually smaller, and in an alloy it also counts how the atoms share the space.", "Our own script averages the atoms' charges, and gives any maximum of the density on a bond between two like atoms of a non-metal or metalloid to those atoms.", "Electrons between the atoms, as in an electride, count as an atom's unless the density has a maximum there.", "The values leave out spin–orbit coupling."], "structure": {"cell": {"a": 3.973, "c": 20.852}, "sites": [["Ac", "2a", 0, 0, 0], ["Ac", "4e", 0, 0, 0.1771], ["V", "4e", 0, 0, 0.3964], ["N", "4e", 0, 0, 0.3104], ["N", "8g", 0, 0.5, 0.0883]], "relaxed_in": "r²SCAN", "starting_structure": "a calculated one from the Alexandria database"}, "values": {"mean_charges_e": {"Ac": 2.02, "V": 1.83, "N": -1.62}, "mean_basin_volumes_Å3": {"Ac": 21.4, "V": 8.5, "N": 13.9}}, "ground_state": {"method": "r²SCAN", "program": "our DFT code", "energy_above_hull_meV_per_atom": 0, "magnetic_order": "none"}, "run_times": {"this_property": ["Our DFT code, r²SCAN single point with Bader charges (11 atoms, 675 k-points): 45 s on 4 vCPUs (Intel Xeon)."]}}